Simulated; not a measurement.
{"formula": "Ta2CuAu", "space_group": "Pmm2", "property": "orbital make-up of the electronic states", "method": {"name": "r²SCAN, with Löwdin's projections of the states", "program": "our DFT code", "known_error": "In our tests on 61 crystals, our DFT code and VASP agreed within 0.05 eV on a centre and 1 point on a share nine times in ten, but another choice of orbitals often changes a share by 10 to 60% of itself, and typically moves a centre by 0.1 eV, or by 0.3 for an early metal's d and 0.7 for a metal's p."}, "notes": ["Our DFT code projects the states on free atoms' orbitals, made orthogonal by Löwdin's method, and our own script averages over energy, so counts and shares are approximate.", "A shell's centre is the mean energy of the middle 80% of its filled states, over all its element's atoms, and its marks are the means around their 10% and 90% points. Its count includes its share of the bonds, so a formally empty shell has one too.", "Energies are from the Fermi level, and states are counted down to −12 eV, or −17 for Ta 5d. A shell may have gaps between its marks, so its centre is a mean and needn't be a level. Weight in a distant band can pull a mark far out, and the centre too.", "Densities of states are of both spins, and are converged to about 5%, except beside narrow peaks and in dips. Those at the Fermi level are averaged over about 0.1 eV, so beside a steep edge they take in its tail.", "The rest of the states lies in shells that aren't named, such as most elements' outer s, or in no orbital, as between the atoms. Most metals' empty p shells aren't projected on, so their neighbours' counts and shares take in part of that weight.", "These states are calculated without spin–orbit coupling, which would split Au 5d and Ta 5d."], "structure": {"cell": {"a": 3.045, "b": 3.613, "c": 5.921}, "sites": [["Ta", "1a", 0, 0, 0], ["Ta", "1d", 0.5, 0.5, 0.2691], ["Cu", "1a", 0, 0, 0.5037], ["Au", "1d", 0.5, 0.5, 0.7352]], "relaxed_in": "r²SCAN", "starting_structure": "a calculated one from the Alexandria database"}, "values": {"filled_shells": {"Ta 5d": {"electrons_per_atom": 4.1, "centre_eV": -2.47, "lower_mark_eV": -5.7, "upper_mark_eV": -0.5}, "Cu 3d": {"electrons_per_atom": 9.7, "centre_eV": -3.41, "lower_mark_eV": -4.7, "upper_mark_eV": -2.5}, "Au 5d": {"electrons_per_atom": 9.5, "centre_eV": -5.69, "lower_mark_eV": -6.8, "upper_mark_eV": -3.3}}, "states_at_the_fermi_level_per_eV_per_atom": 0.45, "mean_states_per_eV_per_atom_in_ranges_from_the_fermi_level": {"−1.5 to 0 eV": 0.59, "−0.3 to 0 eV": 0.4, "0 to 0.3 eV": 0.44, "0 to 1.5 eV": 0.68}, "shares_at_the_fermi_level_percent": {"Ta 5d": 75, "Cu 3d": 5, "Au 5d": 5, "the rest": 14}, "states_at_the_fermi_level_per_eV_per_atom_of_its_element": {"Ta 5d": 0.68, "Cu 3d": 0.096, "Au 5d": 0.089}}, "ground_state": {"method": "r²SCAN", "program": "our DFT code", "energy_above_hull_meV_per_atom": 78, "magnetic_order": "none"}, "notes_on_the_results": {"notes": ["Within 1.5 eV of the Fermi level the density of states, per eV and atom and averaged over about 0.1 eV, is highest (0.93) at +1.00 eV. Within 1.5 eV of the Fermi level it is lowest (0.37) at −0.20 eV."]}, "run_times": {"this_property": ["Our DFT code, r²SCAN single point with density of states (4 atoms, 720 k-points, 4,356-point k-mesh for the density of states): 1.8 min on 4 vCPUs (Intel Xeon)."]}}